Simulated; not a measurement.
{"formula": "C6H18CoHgN4S5Sb2", "space_group": "P-1", "property": "electric field gradients and quadrupole couplings", "method": {"name": "r²SCAN+rVV10", "program": "dft", "known_error": "These runs use the DFT code's usual PAW data, as the ground state did."}, "notes": ["The gradients are for atoms at rest. Vzz is the tensor's principal value of largest size. A coupling is the size of eQVzz/h, for the isotope's tabulated quadrupole moment Q (Stone, IAEA, INDC(NDS)-0833, 2021). A site's number counts its element's sites in the structure's order.", "Spin–orbit coupling is left out, which can move the gradients at and beside Hg and Sb. In our tests it moved some heavy elements' by next to nothing, and Bi's in Bi₂Se₃ by over half.", "We haven't compared a gradient at Hg with measurement, so the known error doesn't cover it.", "The gradients are those of the magnetic state, whose order, uneven filling of the orbitals or slight distortion can give a site a gradient or an asymmetry that the structure's symmetry forbids. Where it makes a site's atoms differ, the largest is given. An NQR line leaves out the hyperfine field of that order, which would split it.", "Our tests had no ²H, and no ¹⁴N in a molecule. Where water or a CH₃, NH₃ or NH₄ group turns, a measured coupling is an average, and can be far smaller.", "The remaining notes are on the crystal's structure and ground state.", "Without a U, the gap in r²SCAN+rVV10 of a compound with moments on an open d shell can be several times too narrow.", "r²SCAN+rVV10 can choose the wrong magnetic order, or give one to a crystal that really has none."], "caution": "Some of these results are doubtful; see the notes after them.", "values": {"sites": {"N1": {"Vzz_1e21_V_per_m2": -6.01, "asymmetry": 0.41, "isotope": "14N", "quadrupole_coupling_size_MHz": 2.97, "highest_NQR_line_MHz": 2.53}, "N2": {"Vzz_1e21_V_per_m2": -6.16, "asymmetry": 0.32, "isotope": "14N", "quadrupole_coupling_size_MHz": 3.04, "highest_NQR_line_MHz": 2.53}, "N3": {"Vzz_1e21_V_per_m2": -9.46, "asymmetry": 0.01, "isotope": "14N", "quadrupole_coupling_size_MHz": 4.67, "highest_NQR_line_MHz": 3.52}, "N4": {"Vzz_1e21_V_per_m2": -6.27, "asymmetry": 0.32, "isotope": "14N", "quadrupole_coupling_size_MHz": 3.1, "highest_NQR_line_MHz": 2.57}, "H1": {"Vzz_1e21_V_per_m2": 2.56, "asymmetry": 0.07, "isotope": "2H", "quadrupole_coupling_size_MHz": 0.177, "highest_NQR_line_MHz": 0.136}, "H2": {"Vzz_1e21_V_per_m2": 3.03, "asymmetry": 0.1, "isotope": "2H", "quadrupole_coupling_size_MHz": 0.209, "highest_NQR_line_MHz": 0.162}, "H3": {"Vzz_1e21_V_per_m2": 2.46, "asymmetry": 0.06, "isotope": "2H", "quadrupole_coupling_size_MHz": 0.17, "highest_NQR_line_MHz": 0.13}, "H4": {"Vzz_1e21_V_per_m2": 3.03, "asymmetry": 0.09, "isotope": "2H", "quadrupole_coupling_size_MHz": 0.21, "highest_NQR_line_MHz": 0.162}, "H5": {"Vzz_1e21_V_per_m2": 3.28, "asymmetry": 0.11, "isotope": "2H", "quadrupole_coupling_size_MHz": 0.227, "highest_NQR_line_MHz": 0.176}, "H6": {"Vzz_1e21_V_per_m2": 2.52, "asymmetry": 0.05, "isotope": "2H", "quadrupole_coupling_size_MHz": 0.174, "highest_NQR_line_MHz": 0.133}, "H7": {"Vzz_1e21_V_per_m2": 2.59, "asymmetry": 0.04, "isotope": "2H", "quadrupole_coupling_size_MHz": 0.179, "highest_NQR_line_MHz": 0.136}, "H8": {"Vzz_1e21_V_per_m2": 2.53, "asymmetry": 0.06, "isotope": "2H", "quadrupole_coupling_size_MHz": 0.175, "highest_NQR_line_MHz": 0.134}, "H9": {"Vzz_1e21_V_per_m2": 2.56, "asymmetry": 0.07, "isotope": "2H", "quadrupole_coupling_size_MHz": 0.177, "highest_NQR_line_MHz": 0.136}, "H10": {"Vzz_1e21_V_per_m2": 2.47, "asymmetry": 0.06, "isotope": "2H", "quadrupole_coupling_size_MHz": 0.171, "highest_NQR_line_MHz": 0.13}, "H11": {"Vzz_1e21_V_per_m2": 3.38, "asymmetry": 0.09, "isotope": "2H", "quadrupole_coupling_size_MHz": 0.234, "highest_NQR_line_MHz": 0.181}, "H12": {"Vzz_1e21_V_per_m2": 2.56, "asymmetry": 0.05, "isotope": "2H", "quadrupole_coupling_size_MHz": 0.177, "highest_NQR_line_MHz": 0.135}, "H13": {"Vzz_1e21_V_per_m2": 2.57, "asymmetry": 0.05, "isotope": "2H", "quadrupole_coupling_size_MHz": 0.177, "highest_NQR_line_MHz": 0.135}, "H14": {"Vzz_1e21_V_per_m2": 2.41, "asymmetry": 0.05, "isotope": "2H", "quadrupole_coupling_size_MHz": 0.167, "highest_NQR_line_MHz": 0.127}, "H15": {"Vzz_1e21_V_per_m2": 3.08, "asymmetry": 0.1, "isotope": "2H", "quadrupole_coupling_size_MHz": 0.213, "highest_NQR_line_MHz": 0.165}, "H16": {"Vzz_1e21_V_per_m2": 2.56, "asymmetry": 0.06, "isotope": "2H", "quadrupole_coupling_size_MHz": 0.177, "highest_NQR_line_MHz": 0.135}, "H17": {"Vzz_1e21_V_per_m2": 2.6, "asymmetry": 0.07, "isotope": "2H", "quadrupole_coupling_size_MHz": 0.18, "highest_NQR_line_MHz": 0.138}, "H18": {"Vzz_1e21_V_per_m2": 3.15, "asymmetry": 0.1, "isotope": "2H", "quadrupole_coupling_size_MHz": 0.217, "highest_NQR_line_MHz": 0.168}, "Hg": {"Vzz_1e21_V_per_m2": 29.6, "asymmetry": 0.52, "Vzz_axis": "at 84° to its shortest bond (to S)", "isotope": "201Hg", "quadrupole_coupling_size_MHz": 277, "highest_NQR_line_MHz": 145}, "Co": {"Vzz_1e21_V_per_m2": -5.23, "asymmetry": 0.3, "isotope": "59Co", "quadrupole_coupling_size_MHz": 53.1, "highest_NQR_line_MHz": 11.3}, "Sb1": {"Vzz_1e21_V_per_m2": -28.0, "asymmetry": 0.17, "isotope": "121Sb", "quadrupole_coupling_size_MHz": 367, "highest_NQR_line_MHz": 110}, "Sb2": {"Vzz_1e21_V_per_m2": -25.5, "asymmetry": 0.8, "isotope": "121Sb", "quadrupole_coupling_size_MHz": 335, "highest_NQR_line_MHz": 91.7}, "C1": {"Vzz_1e21_V_per_m2": 2.61, "asymmetry": 0.21}, "C2": {"Vzz_1e21_V_per_m2": 2.45, "asymmetry": 0.29}, "C3": {"Vzz_1e21_V_per_m2": 2.49, "asymmetry": 0.23}, "C4": {"Vzz_1e21_V_per_m2": 2.89, "asymmetry": 0.26}, "C5": {"Vzz_1e21_V_per_m2": 2.55, "asymmetry": 0.32}, "C6": {"Vzz_1e21_V_per_m2": 2.78, "asymmetry": 0.21}, "S1": {"Vzz_1e21_V_per_m2": -14.8, "asymmetry": 0.5, "isotope": "33S", "quadrupole_coupling_size_MHz": 24.9, "highest_NQR_line_MHz": 12.9}, "S2": {"Vzz_1e21_V_per_m2": 9.39, "asymmetry": 0.68, "isotope": "33S", "quadrupole_coupling_size_MHz": 15.7, "highest_NQR_line_MHz": 8.46}, "S3": {"Vzz_1e21_V_per_m2": 10.5, "asymmetry": 0.32, "isotope": "33S", "quadrupole_coupling_size_MHz": 17.6, "highest_NQR_line_MHz": 8.97}, "S4": {"Vzz_1e21_V_per_m2": -12.6, "asymmetry": 0.74, "isotope": "33S", "quadrupole_coupling_size_MHz": 21.2, "highest_NQR_line_MHz": 11.5}, "S5": {"Vzz_1e21_V_per_m2": -12.4, "asymmetry": 0.85, "isotope": "33S", "quadrupole_coupling_size_MHz": 20.8, "highest_NQR_line_MHz": 11.6}}}, "structure": {"cell": {"a": 7.325, "b": 10.376, "c": 12.273, "alpha": 69.37, "beta": 78.31, "gamma": 86.62}, "sites": [["N", "2i", 0.0089, 0.2653, 0.2831], ["N", "2i", 0.1492, 0.9547, 0.2576], ["N", "2i", 0.2171, 0.2146, 0.0853], ["N", "2i", 0.4833, 0.2208, 0.2146], ["H", "2i", -0.0064, 0.106, 0.0744], ["H", "2i", 0.0073, 0.9391, 0.282], ["H", "2i", 0.0396, 0.358, -0.0146], ["H", "2i", 0.054, 0.3534, 0.2899], ["H", "2i", 0.0923, 0.7768, 0.6436], ["H", "2i", 0.1605, 0.6102, 0.8356], ["H", "2i", 0.1485, 0.787, 0.8185], ["H", "2i", 0.151, 0.8822, 0.1145], ["H", "2i", 0.1698, 0.4223, 0.0627], ["H", "2i", 0.1916, 0.119, 0.9612], ["H", "2i", 0.2064, 0.8698, 0.3106], ["H", "2i", 0.3601, 0.9578, 0.115], ["H", "2i", 0.3494, 0.6608, 0.9527], ["H", "2i", 0.4151, 0.3259, 0.931], ["H", "2i", 0.4287, 0.8609, 0.7799], ["H", "2i", 0.4402, 0.4133, 0.0948], ["H", "2i", 0.4839, 0.1618, 0.0171], ["H", "2i", 0.4791, 0.7282, 0.7354], ["Hg", "2i", 0.1688, 0.3391, 0.7212], ["Co", "2i", 0.2226, 0.1284, 0.2863], ["Sb", "2i", 0.2934, 0.5747, 0.3722], ["Sb", "2i", 0.4323, 0.1759, 0.5286], ["C", "2i", 0.0674, 0.6983, 0.8259], ["C", "2i", 0.092, 0.3327, 0.0683], ["C", "2i", 0.146, 0.104, 0.0559], ["C", "2i", 0.2082, 0.9662, 0.1321], ["C", "2i", 0.4096, 0.2547, 0.0223], ["C", "2i", 0.4956, 0.6832, 0.9088], ["S", "2i", 0.1529, 0.603, 0.2001], ["S", "2i", 0.1462, 0.3487, 0.4963], ["S", "2i", 0.2591, 0.0142, 0.4811], ["S", "2i", 0.3222, 0.0993, 0.7433], ["S", "2i", 0.4132, 0.5141, 0.6997]], "relaxed_in": "r²SCAN+rVV10", "starting_structure": "a measured one from the Crystallography Open Database"}, "ground_state": {"method": "r²SCAN+rVV10", "program": "dft", "energy_above_hull_meV_per_atom": 88, "magnetic_order": "antiferromagnetic"}, "notes_on_the_results": {"notes": ["Where the asymmetry is near 1, Vzz's sign and axis say little."]}, "run_times": {"this_property": ["r²SCAN+rVV10 single point with electric field gradients (74 atoms, 48 k-points, spin-polarised): 4.5 min on 16 vCPUs (Intel Xeon)."]}}